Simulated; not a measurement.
{"formula": "Eu2BiS4", "space_group": "Pnma", "property": "surface energy and work function", "of": {"face": "(1 0 0)", "terminations": ["Eu, with S (out of BiS) at 0.59 Å, S at 1.06 Å and BiS at 2.00 Å beneath it as cut", "S, with Bi (out of BiS) at 0.96 Å and S at 2.25 Å beneath it as cut"]}, "method": {"name": "r²SCAN on a slab", "program": "dft", "known_error": "In our r²SCAN tests on four faces of Fe and Ni, work functions were 0.25 to 1.0 eV too low, and Fe's mean surface energy matched measurement; other magnets' are untested."}, "notes": ["The slab was started in the crystal's magnetic order, and no other was tried at the face.", "The surface stress is rough: in our test on one face of a metal, it went from 0.8 to 1.9 N/m with the mesh and the thickness.", "The moments are sizes, for each element's outermost atoms, however deep those lie. Each is within a sphere whose radius is about 0.4 of its atom's shortest bond, so a change in that bond at the face changes the value by that alone.", "The cut isn't flat, but goes round some atoms.", "The cut breaks 13.6 Eu–S (2.93 to 3.03 Å) and 3.4 Bi–S (3.04 Å) bonds per nm², for the two new faces together.", "The slab's two sides differ, so its energy and stress are their means, and any pair of numbers is in the order of the terminations.", "The slab is bare and stoichiometric. A learned potential (PET-OMat) chose its cut and starting positions, from which r²SCAN relaxed it, with its middle held. A reconstruction may have been missed, and no other thickness was tried.", "The values leave out spin–orbit coupling.", "The remaining notes are on the crystal's structure and ground state.", "r²SCAN can make the volume of a compound of divalent Eu 5% too small.", "r²SCAN can choose the wrong magnetic order in a metal."], "caution": "The crystal's structure or ground state is in some doubt; see the notes after the results.", "structure": {"cell": {"a": 11.64, "b": 4.043, "c": 14.549}, "sites": [["Eu", "4c", 0.1105, 0.25, 0.0983], ["Eu", "4c", 0.2704, 0.25, 0.3474], ["Bi", "4c", 0.0628, 0.25, 0.6073], ["S", "4c", 0.0197, 0.25, 0.2911], ["S", "4c", 0.06, 0.25, 0.9064], ["S", "4c", 0.2588, 0.25, 0.6997], ["S", "4c", 0.3268, 0.25, 0.9829]], "relaxed_in": "r²SCAN", "starting_structure": "a calculated one from the Materials Project", "slab": {"atoms": 28, "thickness_A": 11.6, "surface_cell": {"a": 4.04, "b": 14.55, "gamma": 90.0}}}, "values": {"mean_surface_energy_J_per_m2": 0.69, "work_function_eV": [4.07, 5.27], "mean_tensile_surface_stress_averaged_over_directions_N_per_m": 0.5, "outer_atoms_move_out_from_slab_middle_A": [{"Eu": -0.33}, {"S": -0.53}], "moment_within_spheres_of_topmost_atoms_μB": [{"Eu": 6.57}, {"Eu": 6.58}], "their_moment_within_spheres_in_the_crystal_μB": [{"Eu": 6.48}, {"Eu": 6.57}]}, "ground_state": {"method": "r²SCAN", "program": "dft", "energy_above_hull_meV_per_atom": 0, "magnetic_order": "ferromagnetic"}, "notes_on_the_results": {"notes": ["Another cut of this face gives 0.77 J/m², as the mean of its two sides.", "The remaining notes are on the crystal's structure and ground state.", "The ground state's Fermi level lies about 0.2 eV below a gap of about 1.2 eV, with 4 holes between them for every 28 atoms. r²SCAN puts europium's filled 4f states too high, which often closes a gap, and then makes its magnetic order unreliable. In that functional the crystal's electrons nearly fill whole bands, so the real one may well be a semiconductor."]}, "run_times": {"this_property": ["The learned potential PET-OMat, first guess at the structure, which DFT may not use (28 atoms): 10 s on 4 vCPUs (AMD EPYC).", "The learned potential PET-OMat, screening and relaxations of candidate slabs, 4 runs: from 47 s (at most 96 atoms, 1 face) to 6.3 min (at most 96 atoms, 12 faces) on 16 vCPUs, summing to 10 min.", "r²SCAN relaxation in a fixed cell, 5 runs (spin-polarised, cell with vacuum): from 81 s (28 atoms, 36 k-points, 5 steps) to 5.9 min (56 atoms, 18 k-points, 5 steps) on 16 vCPUs, summing to 14 min.", "r²SCAN single point, 8 runs (spin-polarised): from 76 s (28 atoms, 70 k-points, cell with vacuum) to 5.2 min (56 atoms, 42 k-points, cell with vacuum) on 16 vCPUs, summing to 21 min.", "Together these used 12 vCPU-hours.", "These runs were for 5 cuts of its faces together."]}}